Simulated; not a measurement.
{"formula": "V2AuC", "space_group": "R-3m", "property": "Bader charges", "method": {"name": "r²SCAN, with Bader's analysis of the density", "program": "our DFT code", "known_error": "In our tests on over 100 crystals, our DFT code's and VASP's mean charges of an element differed by 0.01 e in the median, and by about 0.3 e at most, in perchlorates, where our DFT code's match a calculation with all the electrons."}, "notes": ["A Bader charge is not an oxidation state: in a salt it's usually smaller, and in an alloy it also counts how the atoms share the space.", "Our own script averages the atoms' charges, and gives any maximum of the density on a bond between two like atoms of a non-metal or metalloid to those atoms.", "Electrons between the atoms, as in an electride, count as an atom's unless the density has a maximum there.", "The values leave out spin–orbit coupling."], "values": {"mean_charges_e": {"V": 1.34, "Au": -0.86, "C": -1.83}, "mean_basin_volumes_Å3": {"V": 9.1, "Au": 20.8, "C": 10.6}}, "structure": {"cell": {"a": 2.943, "c": 19.858}, "sites": [["V", "6c", 0, 0, 0.2201], ["Au", "3a", 0, 0, 0], ["C", "3b", 0, 0, 0.5]], "relaxed_in": "r²SCAN", "starting_structure": "a calculated one from the Alexandria database"}, "ground_state": {"method": "r²SCAN", "program": "our DFT code", "energy_above_hull_meV_per_atom": 17, "magnetic_order": "none"}, "run_times": {"this_property": ["Our DFT code, r²SCAN single point with Bader charges (4 atoms, 5,488 k-points): 17 s on 4 vCPUs (AMD EPYC)."]}}